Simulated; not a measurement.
{"film": "amorphous In–Zn oxide (In:Zn = 1:1)", "defect": "an oxygen vacancy", "method": "Plane-wave PAW DFT in VASP 6.6.1, with the potentials In_d, Ga_d_GW, Zn, O and H, at 450 eV, in a periodic amorphous cell of about 72 metal atoms, made self-consistent at the one k-point (¼, ¼, ¼). Each run begins with a rough one in PBEsol, which in a charged cell gives a BRMIX warning, as it starts from neutral atoms. Every run is a single point at a structure that r²SCAN relaxed in our DFT code, in a cell that a learned potential had quenched. A defect's structure is a minimum from a search about one site. It needn't be the lowest there, nor its charge the stable one. The cell has one defect for about 100 O, and a uniform background cancels any charge. Its O are matched to the perfect film's by the least movement, which also names any vacant site, and a distance from the defect is from the nearest of that site and its H. r²SCAN and LAK are meta-GGAs, and HSE06 is a screened hybrid. A quadrupole coupling, as NMR sees it, is C_Q = eQV_zz/h, where V_zz is the largest principal value in size of the electric field gradient at the nucleus, with the atoms at rest and no spin. η is that tensor's asymmetry, from 0 to 1, and near 1 the sign of C_Q means little. Q is 2.85783 for ²H, −25.58 for ¹⁷O, 772 for ¹¹⁵In, 107 for ⁷¹Ga and 122 for ⁶⁷Zn, in mb (Pyykkö, Mol. Phys. 116, 1328, 2018), the last good to 8%. The cores are frozen, so their polarisation is left out. The atoms described are any H, any hydroxyl's O, the nearest metal to any H on metal and, where electrons are trapped, the nearby metal or pair of metals whose spheres gain most s electrons in r²SCAN. Beside an H, those must also match the metals that hold the electrons in our DFT code. If that leaves no O or no metal, the most changed one is added, which is that within 4 Å whose 1s level the defect moves most, up or down. In, Ga and Zn count as bonded to O within 2.65, 2.35 and 2.5 Å, and to H within 2.45, 2.2 and 2.25, and H to O within 1.3.", "film's_making": "The film is modelled by 7 cubic, periodic and stoichiometric cells of 162 atoms, with no surface and no hydrogen of their own. A learned potential cooled each from a melt, at 10 K/ps from 1,900 to 700 K, at no pressure. 5 more of this film's cells were dropped for beginning to crystallise. r²SCAN relaxed the cells to zero pressure, though a cube keeps a shear stress of about 1 GPa, and aged them: it put a vacancy (neutral, and +2) or a proton at each O, or a hydride beside each metal atom, relaxed, undid that and relaxed again, and kept any form that was over 0.04 eV lower with no O–O or metal–metal bond. A wider search can still find lower ones. A sputtered or ALD film isn't made so, and its structure may differ.", "known_errors": "Against PySCF's r²SCAN with all electrons in 11 small molecules, the gradients at In, Ga and Zn were on average 10 to 12% too small with the usual potentials, and 2 to 4% with semicore ones, which free the next s and p shells. With either they were about 4% too small at O, and 3% too large at H. In four cells of amorphous InGaZnO₄, semicore potentials raised In's by 10%, Ga's by 9% and Zn's by 4%. No value here is corrected for that. In five defects' cells with the usual potentials, a cutoff of 600 eV or four k-points moved an element's in r²SCAN by under 1% on average. No larger cell was tried, and no second code has repeated a film.", "lab_check": "Against seven measured couplings of Zn, Ga and O in crystalline oxides and hydroxides, r²SCAN's median miss was 20%, which misses our bar of 15%, LAK's 20% and HSE06's 18%. r²SCAN's were 20 to 26% too small at three Ga, 43% at the one Zn, and up to 17% too large at three O. With semicore potentials, which we tried afterwards, its median miss was 18%. We found none at In or H, or in a film.", "series": "Quadrupole couplings: oxygen vacancies in amorphous In–Zn oxide (In:Zn = 1:1)", "cell": {"name": "cell 1, site 74", "atoms_with_no_defect": "In36 Zn36 O90", "side_Å": 12.82, "film's_density_g/cm³": 6.32}, "charge": "+2", "metals_about_the_vacant_site_in_the_perfect_film": "In2Zn", "atoms_within_4_Å_of_the_defect_or_described_below,_by_their_numbers_in_this_cell,_xyz_in_Å": "the vacant site: 0.00 0.00 0.00; O 141: 0.20 -1.42 -0.83; In 22: -1.04 0.33 -1.78; Zn 55: 0.98 -1.71 0.97; In 8: 1.34 1.65 0.96; O 127: 1.16 -0.22 2.23; O 79: 2.25 0.99 -0.77; O 101: -1.87 2.03 -0.56; O 116: -2.68 -0.62 -0.80; Zn 41: -0.70 0.36 2.76; In 2: -1.92 -2.16 0.38; O 113: -2.20 -0.53 1.93; In 32: 2.15 -0.72 -1.98; O 104: -0.44 2.25 1.97; Zn 70: -2.96 0.79 0.63; O 121: 0.61 0.31 -3.09; O 88: -0.41 -2.90 1.69", "nuclei": [{"nucleus": "¹⁷O of atom 127", "is": "the most changed O within 4 Å", "neighbours_(and_how_many_O_each_metal_has)": "Zn at 1.96 Å (4 O), Zn at 2.02 Å (4 O), In at 2.26 Å (5 O), In at 2.27 Å (6 O)", "from_the_defect_Å": 2.52, "in_the_perfect_film": "Zn at 2.00 Å (4 O), Zn at 2.06 Å (5 O), In at 2.12 Å (6 O), In at 2.36 Å (6 O)", "moved_from_there_Å": 0.22, "in_the_perfect_film_in_r²SCAN": {"C_Q_MHz": -2.93, "η": 0.59}, "C_Q_MHz": {"r²SCAN": -2.77, "LAK": -2.6, "HSE06": -3.02}, "η": {"r²SCAN": 0.41, "LAK": 0.43, "HSE06": 0.38}}, {"nucleus": "⁶⁷Zn of atom 55", "is": "the most changed metal within 4 Å", "neighbours": "O at 1.96, 1.97, 1.97 and 1.98 Å; nearest metal In at 2.94 Å", "from_the_defect_Å": 2.2, "in_the_perfect_film": "O at 2.02, 2.05, 2.05, 2.06 and 2.10 Å; nearest metal In at 3.00 Å", "moved_from_there_Å": 0.17, "in_the_perfect_film_in_r²SCAN": {"C_Q_MHz": 12.8, "η": 0.21}, "C_Q_MHz": {"r²SCAN": -10.1, "LAK": -10.3, "HSE06": -10.5}, "η": {"r²SCAN": 0.83, "LAK": 0.83, "HSE06": 0.81}}], "other_atoms_within_4_Å": {"columns": "the atom (and its neighbours), its distance from the defect in Å, C_Q in MHz in the perfect film in r²SCAN, the same here in r²SCAN, LAK and HSE06, and η here in r²SCAN", "rows": ["O 141 (In4Zn, was In3Zn) 1.66 -2.20 -1.72 -1.66 -1.73 0.60", "In 22 (5 O) 2.09 379 258 253 271 0.90", "In 8 (5 O, was 6 O) 2.33 320 218 216 229 0.74", "O 79 (In2Zn) 2.57 3.99 5.71 5.29 5.99 0.53", "O 101 (In3Zn) 2.82 0.95 -2.28 -2.29 -2.40 0.58", "O 116 (In3Zn) 2.86 -2.78 2.60 2.45 2.76 0.54", "Zn 41 (4 O) 2.87 16.0 17.3 17.6 17.9 0.11", "In 2 (6 O, was 5 O) 2.91 -229 -202 -201 -211 0.30", "O 113 (InZn3) 2.98 -2.18 -2.21 -2.15 -2.21 0.24", "In 32 (6 O, was 5 O) 3.01 -210 341 338 357 0.17", "O 104 (In2Zn2) 3.03 2.74 -3.14 -3.06 -3.25 0.84", "Zn 70 (4 O) 3.13 19.5 18.0 18.4 18.5 0.71", "O 121 (In2Zn2) 3.16 2.28 -3.00 -2.86 -3.17 0.85", "O 88 (In2Zn2) 3.38 -2.61 1.97 1.89 -2.10 0.99"]}, "run_times": ["r²SCAN ground state, with core levels and field gradients, in VASP, 2 runs (161 to 162 atoms): 546 to 593 s each on 16 vCPUs (AMD EPYC, Intel Xeon).", "LAK ground state, with core levels and field gradients, in VASP (161 atoms): 669 s on 16 vCPUs (Intel Xeon).", "HSE06 ground state, with core levels and field gradients, in VASP (161 atoms): 2,263 s on 16 vCPUs (Intel Xeon)."]}